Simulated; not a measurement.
{"formula": "GdCoTeO6", "space_group": "P-31c", "property": "Bader charges", "method": {"name": "r²SCAN+U (U = 2.3 eV on Co), with Bader's analysis of the density", "program": "our DFT code", "known_error": "In our tests on over 100 crystals, our DFT code's and VASP's mean charges of an element differed by 0.01 e in the median, and by about 0.3 e at most, in perchlorates, where our DFT code's match a calculation with all the electrons."}, "notes": ["A Bader charge is not an oxidation state: in a salt it's usually smaller, and in an alloy it also counts how the atoms share the space.", "Our own script averages the atoms' charges, and gives any maximum of the density on a bond between two like atoms of a non-metal or metalloid to those atoms.", "The values leave out spin–orbit coupling.", "The remaining notes are on the crystal's structure and ground state.", "In our tests on oxides, the gap in r²SCAN with a U missed measured ones by 0.5 eV on average, and was about as often too wide as too narrow.", "r²SCAN+U can choose the wrong magnetic order, or give one to a crystal that really has none."], "caution": "The crystal's structure or ground state is in some doubt; see the notes after the results.", "values": {"mean_charges_e": {"Gd": 2.3, "Co": 1.54, "Te": 3.43, "O": -1.21}, "mean_basin_volumes_Å3": {"Gd": 14.9, "Co": 7.2, "Te": 8.4, "O": 13.1}}, "structure": {"cell": {"a": 5.02, "c": 9.998}, "sites": [["Gd", "2b", 0, 0, 0], ["Co", "2c", "1/3", "2/3", 0.25], ["Te", "2d", "2/3", "1/3", 0.25], ["O", "12i", 0.0021, 0.3672, 0.1434]], "relaxed_in": "r²SCAN+U (U = 2.3 eV on Co)", "starting_structure": "a guess, made by putting other elements into another crystal's structure, and relaxing or resizing it with learned potentials"}, "ground_state": {"method": "r²SCAN+U", "program": "our DFT code", "energy_above_hull_meV_per_atom": 0, "magnetic_order": "ferromagnetic", "kind_of_order_is_decided_in_this_method": false}, "notes_on_the_results": {"notes": ["The remaining notes are on the crystal's structure and ground state.", "The magnetic order is undecided, since the lowest states are too close to rank with confidence.", "The gap depends on the order: in r²SCAN+U and on the same k-points, another state, with opposed spins and no net moment, has a gap that is 0.05 eV wider."]}, "run_times": {"this_property": ["Our DFT code, r²SCAN+U single point with Bader charges (18 atoms, 256 k-points, spin-polarised): 28 s on 16 vCPUs (Intel Xeon)."]}}